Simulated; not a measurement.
{"material": "amorphous SiO₂/largely crystalline HfO₂ with an oxide layer of 50% P and 50% Yb, at 3.6×10¹⁴ cations/cm²", "family": "thinner and thicker dipole layers between amorphous silica and largely crystalline hafnia", "design": {"dopant": "P", "codopant": "Yb", "share": 50, "cations": 4}, "added_cations_1e14_per_cm2": {"P": 1.81, "Yb": 1.81}, "method": "Learned potentials made this structure. NEP89 quenched the two films, and PET-MAD relaxed them, and then, with every mass set to 25 u, melted the middle of the stack at 5000 K, held it at 3200 K for 4.5 ps, cooled it to 1400 K in 9 ps and then to 100 K, and relaxed it. r²SCAN in VASP at 420 eV (PAW, Γ point, dipole correction) then relaxed it for up to 12 steps, towards 0.12 eV/Å. Atoms tagged 0 stayed where the potentials put them, and those tagged 2 moved as one body. A threshold shift is the vacuum step of a blank, which is the same stack with a layer of HfO₂, less this stack's. The learned potential is poor for open 4f shells, so it melted Lu in place of Yb, and only the DFT relaxation tells the two apart. There Yb is trivalent, with its 4f electrons held in the core, so their levels are left out of the gap. In trials with P alone, at eight cations a cell, no chain of bonds joined the silica to the hafnia in 3 of 16 cells. The shift of such a cell is that of two separate faces with the oxide between them, and not of a bonded gate stack. Our DFT code has no PAW file of Eu, Gd or Yb with 4f in the core, so VASP calculated these cells. The undoped ones are our DFT code's. The blank's layer has as many cations as this one. What HSE06 adds to the blank is taken from a blank with eight. No cell was tested for whether bonds still join the silica to the hafnia.", "check_against_measurements": "At this dose the method failed its check. With La, Al and Y, mean shifts from the blank were 0.165 V off, where predicting no shift gives 0.166, though the three came out in the measured order. From the stack with no layer, which wasn't the check's zero, they were 0.05 V off. The measured values were interpolated or scaled from other doses, and the other elements and quantities are unchecked at this one. No measured shift was compared for P. No measured shift was compared for Yb.", "limits": "There is no silicon channel, gate metal or fixed charge, and the layer was put at the interface by hand. The potentials have no explicit long-range electrostatics. PET-MAD's energies favour large dipoles more than r²SCAN's do, so it probably exaggerates differences between layers. The slab's free faces can set its gap. The melt's height is fixed by an assumed volume for each oxide, which the added thickness mostly repeats.", "note": "This is one small glass. Its step scatters from glass to glass by 0.6 to 1.2 V, depending on the layer, so only the mean of many is a prediction. A state's shares are of its weight inside VASP's PAW spheres, and another division would give other shares.", "zero_of_the_shifts": "The blank only adds HfO₂ to HfO₂, which should shift nothing, yet its vacuum step lies 0.21 ± 0.05 V from that of the stack with no layer, for an unknown cause. So the zero of these shifts is unsure by about that much, and those from the blank were mostly more negative than the measured ones. This layer's mean shift is negative from the blank and positive from the stack with no layer, so the calculation doesn't show which way it moves a threshold.", "threshold_shift_of_all_cells_V": {"mean": -0.205, "standard_error": 0.078, "cells": 126, "mean_from_the_stack_with_no_layer": 0.014}, "r2SCAN": {"vacuum_step_hafnia_less_silica_eV": -0.281, "slab_gap_eV": 4.296, "highest_filled_state_shares": {"O": 0.95, "Si": 0.0, "Hf": 0.05, "P": 0.0, "Yb": 0.0}, "lowest_empty_state_shares": {"O": 0.45, "Si": 0.24, "Hf": 0.27, "P": 0.0, "Yb": 0.04}, "threshold_shift_V": -1.11, "largest_force_left_eV_per_angstrom": 0.131, "dopants": {"P": {"effective_coordination_number": 3.97, "oxygen_bond_angstrom": 1.539, "share_of_its_oxygens_on_Si": 0.25, "share_of_its_oxygens_on_Hf": 0.62}, "Yb": {"effective_coordination_number": 5.25, "oxygen_bond_angstrom": 2.235, "share_of_its_oxygens_on_Si": 0.33, "share_of_its_oxygens_on_Hf": 0.83}}, "Si_O_Si_bridges": 40, "oxygens_on_one_Si": 16, "O_O_bonds": 0}, "structure_from_the_learned_potentials": {"cell_angstrom": [10.5, 10.5, 29.0], "elements": "O O O O O O O O O O Si O O Si O Si O Si Si Si O O Si O Si Si O O O O O O O O O Si Si Si Si O O O O Si Si Si Si O O O O O O Si O Si Si Si O Si Si O O O Si O O O O O O O O O Hf O O Hf O O O O Hf Hf O Hf Hf O O O O O O O Hf Hf Hf O O O Hf O O O O Hf O O O O O Hf Hf O O O O Hf O O O Hf Hf O O Hf Hf O O O Hf O Hf O O Hf Hf O Hf O Hf O O O O P O O O Yb Yb P O O O O", "tags": "111111010110011001101100110001111110100000001100101011010100010101000000212212122222111121121111122112211112221212222211212122112222211111212211111111111111", "positions_angstrom": [[9.288, 6.355, 11.533], [9.021, 5.634, 14.309], [8.83, 9.778, 10.934], [0.91, 0.05, 11.09], [8.109, 3.083, 13.143], [0.469, 4.629, 10.981], [4.453, 9.65, 7.203], [8.034, 1.502, 15.458], [8.537, 1.467, 6.754], [7.099, 7.77, 10.671], [10.218, 6.068, 15.266], [7.376, 3.233, 5.441], [0.946, 4.693, 7.443], [3.022, 3.201, 13.122], [6.221, 10.369, 10.843], [6.876, 3.673, 9.365], [5.668, 2.308, 6.966], [7.228, 2.306, 14.276], [1.893, 4.02, 10.512], [7.638, 4.477, 6.482], [7.158, 4.915, 10.474], [6.952, 2.158, 9.915], [7.037, 1.801, 6.226], [3.736, 7.984, 9.262], [1.172, 3.457, 15.349], [10.175, 10.19, 10.064], [4.227, 7.091, 6.855], [0.634, 2.072, 7.034], [2.06, 8.692, 7.336], [4.238, 6.307, 14.126], [4.387, 4.043, 12.924], [2.935, 5.268, 10.224], [7.021, 7.011, 16.203], [1.144, 6.926, 9.995], [4.575, 6.073, 17.797], [10.15, 5.696, 7.467], [7.337, 9.266, 11.306], [1.544, 3.213, 7.772], [5.978, 0.838, 9.613], [6.539, 0.26, 5.849], [0.088, 8.867, 9.169], [5.784, 6.479, 8.832], [7.687, 3.846, 7.98], [4.573, 2.698, 8.092], [4.998, 5.555, 12.893], [2.748, 6.962, 10.352], [0.469, 8.68, 7.586], [9.09, 5.178, 6.341], [2.785, 7.474, 11.903], [5.279, 3.87, 9.007], [6.431, 3.338, 15.286], [10.352, 9.984, 6.811], [2.458, 2.979, 11.618], [5.644, 10.234, 13.376], [9.738, 0.863, 8.941], [10.335, 6.026, 10.374], [5.798, 6.813, 7.224], [6.305, 6.415, 10.329], [4.536, 1.378, 9.048], [9.944, 0.983, 7.341], [3.575, 8.362, 7.673], [6.225, 1.262, 13.521], [6.461, 5.6, 6.395], [1.94, 4.008, 14.022], [6.073, 9.755, 7.066], [3.031, 1.702, 13.685], [9.519, 5.755, 8.96], [6.605, 8.215, 6.914], [3.15, 3.108, 7.431], [6.627, 10.364, 8.482], [1.504, 2.949, 9.36], [10.481, 7.232, 7.069], [4.693, 1.449, 21.741], [2.468, 3.139, 16.382], [1.191, 8.171, 23.131], [1.188, 9.424, 21.548], [7.822, 0.566, 17.785], [6.44, 5.586, 22.031], [6.507, 10.398, 19.926], [1.193, 6.699, 21.743], [6.439, 4.211, 23.501], [8.187, 9.426, 21.548], [9.94, 5.588, 22.031], [4.692, 2.919, 23.133], [6.403, 2.947, 19.249], [8.267, 9.816, 19.18], [6.54, 2.267, 17.253], [9.897, 0.15, 19.979], [8.19, 6.702, 21.741], [8.1, 5.553, 17.821], [10.385, 10.359, 17.563], [1.194, 4.173, 21.551], [2.907, 7.871, 16.009], [6.45, 5.441, 19.905], [2.457, 0.204, 12.478], [1.269, 4.505, 19.349], [9.534, 1.5, 16.854], [2.942, 1.771, 23.559], [2.94, 4.212, 23.509], [0.306, 2.124, 15.374], [8.038, 4.251, 19.392], [9.936, 1.773, 23.558], [2.942, 7.023, 23.559], [2.36, 0.86, 17.467], [8.535, 2.994, 17.805], [2.559, 7.581, 13.977], [0.836, 6.832, 14.409], [6.44, 9.463, 23.506], [8.191, 1.454, 21.732], [4.691, 6.701, 21.739], [3.011, 5.453, 19.91], [9.938, 0.336, 22.032], [1.151, 10.087, 19.143], [6.439, 7.02, 23.558], [9.94, 7.022, 23.557], [4.697, 9.426, 21.546], [4.688, 4.174, 21.55], [2.94, 0.337, 22.031], [9.924, 5.039, 19.868], [1.538, 8.266, 18.873], [1.19, 1.449, 21.748], [4.816, 4.499, 19.176], [4.692, 8.17, 23.131], [4.117, 8.925, 18.086], [2.941, 9.464, 23.5], [8.19, 2.92, 23.127], [4.668, 10.386, 19.203], [2.883, 0.361, 19.933], [8.191, 4.178, 21.545], [6.445, 1.77, 23.556], [8.19, 8.171, 23.132], [9.939, 4.214, 23.502], [6.443, 0.334, 22.03], [1.523, 5.654, 17.832], [0.769, 2.655, 18.2], [8.285, 5.004, 12.683], [2.859, 7.117, 17.887], [6.523, 5.511, 13.404], [1.19, 2.922, 23.135], [8.194, 8.04, 18.236], [2.941, 5.584, 22.036], [9.936, 9.464, 23.503], [0.28, 4.68, 15.866], [2.168, 9.543, 14.0], [5.221, 3.818, 17.301], [2.23, 2.36, 17.71], [9.564, 7.028, 16.437], [6.889, 9.249, 12.869], [5.098, 6.224, 11.408], [3.682, 9.935, 16.172], [5.614, 5.412, 15.931], [8.176, 6.926, 17.178], [5.118, 9.688, 14.784], [4.319, 10.201, 12.363], [3.048, 3.032, 18.826], [5.045, 0.883, 17.498]]}, "structure_after_r2SCAN": {"cell_angstrom": [10.5, 10.5, 29.0], "elements": "O O O O O O O O O O Si O O Si O Si O Si Si Si O O Si O Si Si O O O O O O O O O Si Si Si Si O O O O Si Si Si Si O O O O O O Si O Si Si Si O Si Si O O O Si O O O O O O O O O Hf O O Hf O O O O Hf Hf O Hf Hf O O O O O O O Hf Hf Hf O O O Hf O O O O Hf O O O O O Hf Hf O O O O Hf O O O Hf Hf O O Hf Hf O O O Hf O Hf O O Hf Hf O Hf O Hf O O O O P O O O Yb Yb P O O O O", "tags": "111111010110011001101100110001111110100000001100101011010100010101000000212212122222111121121111122112211112221212222211212122112222211111212211111111111111", "positions_angstrom": [[9.343, 6.421, 11.499], [9.011, 5.778, 14.266], [8.878, 9.796, 10.946], [0.955, 0.1, 11.041], [8.229, 3.192, 12.97], [0.496, 4.642, 10.975], [4.453, 9.65, 7.203], [8.279, 1.505, 15.152], [8.537, 1.467, 6.754], [7.163, 7.777, 10.634], [10.262, 6.183, 15.18], [7.376, 3.233, 5.441], [0.946, 4.693, 7.443], [3.108, 3.257, 13.076], [6.266, 10.356, 10.816], [6.876, 3.673, 9.365], [5.668, 2.308, 6.966], [7.387, 2.346, 14.093], [1.917, 4.014, 10.512], [7.638, 4.477, 6.482], [7.172, 4.932, 10.458], [6.953, 2.156, 9.899], [7.037, 1.801, 6.226], [3.736, 7.984, 9.262], [1.238, 3.592, 15.178], [10.205, 10.206, 10.065], [4.227, 7.091, 6.855], [0.634, 2.072, 7.034], [2.06, 8.692, 7.336], [4.261, 6.408, 14.055], [4.457, 4.105, 12.845], [2.963, 5.259, 10.232], [7.127, 7.454, 15.903], [1.186, 6.904, 9.914], [4.747, 6.26, 17.532], [10.15, 5.696, 7.467], [7.391, 9.266, 11.289], [1.544, 3.213, 7.772], [5.978, 0.838, 9.613], [6.539, 0.26, 5.849], [0.088, 8.867, 9.169], [5.784, 6.479, 8.832], [7.687, 3.846, 7.98], [4.573, 2.698, 8.092], [5.026, 5.63, 12.864], [2.778, 6.959, 10.332], [0.469, 8.68, 7.586], [9.09, 5.178, 6.341], [2.806, 7.507, 11.856], [5.279, 3.87, 9.007], [6.619, 3.355, 15.147], [10.352, 9.984, 6.811], [2.52, 2.947, 11.582], [5.702, 10.349, 13.242], [9.738, 0.863, 8.941], [10.376, 6.04, 10.348], [5.798, 6.813, 7.224], [6.34, 6.436, 10.312], [4.536, 1.378, 9.048], [9.944, 0.983, 7.341], [3.575, 8.362, 7.673], [6.351, 1.354, 13.307], [6.461, 5.6, 6.395], [1.995, 4.15, 13.85], [6.073, 9.755, 7.066], [3.115, 1.783, 13.701], [9.519, 5.755, 8.96], [6.605, 8.215, 6.914], [3.15, 3.108, 7.431], [6.627, 10.364, 8.482], [1.504, 2.949, 9.36], [10.481, 7.232, 7.069], [4.801, 1.759, 21.399], [2.548, 3.346, 16.198], [1.299, 8.48, 22.789], [1.296, 9.734, 21.205], [7.946, 0.725, 17.537], [6.548, 5.895, 21.688], [6.641, 10.695, 19.63], [1.301, 7.008, 21.401], [6.547, 4.52, 23.158], [8.295, 9.736, 21.206], [10.048, 5.897, 21.688], [4.801, 3.228, 22.79], [6.518, 3.189, 19.029], [8.377, 9.997, 18.95], [6.62, 2.4, 17.109], [9.995, 0.413, 19.659], [8.298, 7.011, 21.398], [7.878, 5.72, 17.363], [10.516, 10.481, 17.294], [1.302, 4.482, 21.209], [2.982, 8.055, 15.867], [6.564, 5.69, 19.598], [2.497, 0.345, 12.42], [1.351, 4.766, 19.027], [9.636, 1.62, 16.624], [3.05, 2.08, 23.216], [3.048, 4.521, 23.167], [0.438, 2.223, 15.165], [8.136, 4.495, 19.062], [10.044, 2.082, 23.216], [3.051, 7.332, 23.216], [2.439, 1.08, 17.249], [8.631, 3.164, 17.549], [2.6, 7.677, 13.922], [0.882, 6.921, 14.312], [6.548, 9.772, 23.164], [8.299, 1.764, 21.39], [4.799, 7.01, 21.397], [3.107, 5.763, 19.569], [10.046, 0.646, 21.689], [1.262, 10.272, 18.885], [6.547, 7.329, 23.215], [10.049, 7.332, 23.214], [4.805, 9.735, 21.204], [4.796, 4.483, 21.207], [3.048, 0.646, 21.688], [10.001, 5.331, 19.489], [1.682, 8.459, 18.655], [1.298, 1.758, 21.405], [4.926, 4.72, 18.91], [4.8, 8.48, 22.788], [4.246, 9.056, 17.889], [3.049, 9.773, 23.157], [8.299, 3.23, 22.785], [4.78, 10.496, 19.013], [2.997, 0.587, 19.631], [8.299, 4.488, 21.203], [6.553, 2.079, 23.213], [8.298, 8.48, 22.79], [10.047, 4.523, 23.16], [6.551, 0.643, 21.688], [1.641, 5.871, 17.502], [0.862, 2.862, 17.996], [8.319, 5.112, 12.644], [3.014, 7.284, 17.732], [6.552, 5.58, 13.383], [1.299, 3.231, 22.793], [8.242, 8.157, 18.108], [3.05, 5.893, 21.693], [10.044, 9.773, 23.161], [0.276, 4.751, 15.718], [2.229, 9.646, 13.887], [5.313, 3.962, 17.077], [2.323, 2.57, 17.52], [9.651, 7.165, 16.354], [6.905, 9.265, 12.833], [5.127, 6.287, 11.377], [3.723, 10.12, 16.01], [5.93, 5.574, 15.816], [8.19, 7.18, 16.928], [5.163, 9.874, 14.662], [4.346, 10.353, 12.25], [3.136, 3.275, 18.613], [5.127, 1.033, 17.326]]}, "run_times": ["melt and quench of 2 cells with the learned potential PET-MAD, 64 runs (156 atoms): 1,892 to 5,159 s each on 4 vCPUs (AMD EPYC, Intel Xeon).", "r²SCAN relaxation in VASP, 128 runs (156 atoms): 728 to 9,802 s each on 16 vCPUs (AMD EPYC, Intel Xeon).", "HSE06 single point in VASP, 4 runs (156 atoms): 1,035 to 1,265 s each on 16 vCPUs (AMD EPYC, Intel Xeon)."]}